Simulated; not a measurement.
{"formula": "AlCl3", "space_group": "R-3", "property": "band gap", "method": {"name": "HSE06, without phonons or spin–orbit coupling, but for the values that name the coupling", "program": "dft"}, "notes": ["HSE06's band edges were sought on its k-mesh, at points where the ground state's bands lie at or near their edges, and where its own levels pointed to a narrower gap. So a place that symmetry doesn't fix is usually taken from those bands, and is only rough.", "Coordinates of k are in the reciprocal axes of the conventional cell."], "values": {"band_gap_eV": 6.84, "gap_type": "indirect", "valence_top_at": "near k = (0.04, 0.14, 0)", "conduction_bottom_at": "zone-boundary point k = (0, 0, 1.5)", "least_direct_gap_eV": 6.94, "least_direct_gap_at": "zone-boundary point k = (0, 0, 1.5)", "band_gap_with_spin_orbit_eV": 6.82}, "structure": {"cell": {"a": 5.92, "c": 17.407}, "sites": [["Al", "6c", 0, 0, 0.1666], ["Cl", "18f", 0.0004, 0.3569, 0.4239]], "relaxed_in": "r²SCAN+rVV10", "starting_structure": "a calculated one from the Alexandria database"}, "ground_state": {"method": "r²SCAN+rVV10", "program": "dft", "energy_above_hull_meV_per_atom": 0, "band_gap_eV": 6.02, "magnetic_order": "none"}, "notes_on_the_results": {"notes": ["The gap with spin–orbit coupling is HSE06's, less the 0.02 eV that the coupling takes from the gap in r²SCAN on this structure."], "on_the_method": {"known_error": "In our tests on 19 halides to which it gave over 6 eV, HSE06 was 2 eV narrower than the measured gap on average."}}, "run_times": {"this_property": ["HSE06 single point with band energies (8 atoms, 50 k-points, bands at 6 k-points): 9 s on 16 vCPUs (Intel Xeon).", "r²SCAN single point, 2 runs (8 atoms): 5 s (4×4×4 k-mesh) and 9 s (245 k-points) on 4 vCPUs (Intel Xeon).", "r²SCAN single point with band energies, 3 runs (8 atoms, 4×4×4 k-mesh): from 5 s (bands at 28 k-points) to 7 s (bands at 82 k-points) on 4 vCPUs (Intel Xeon), summing to 18 s.", "r²SCAN+SOC single point with band energies (8 atoms, 4×4×4 k-mesh, with a search for the band edges over many further k-points): 4 s on 16 vCPUs (Intel Xeon).", "Together these used 5.6 vCPU-minutes.", "Of these, the runs added for a study of the band edges with spin–orbit coupling (methods run: r²SCAN, r²SCAN+SOC) used 3.2 vCPU-minutes.", "A calculation may also rest on runs that weren't added for it."]}}